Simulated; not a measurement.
{"formula": "MnPSe4", "space_group": "C2/m", "property": "lattice thermal conductivity", "of": {"temperature_K": 600}, "method": {"name": "the phonons' Boltzmann equation with three-phonon, four-phonon and isotope scattering but none by electrons or spins, and wave-like tunnelling between branches, on forces from r²SCAN+rVV10", "program": "The DFT code, phono3py 4.13 and FourPhonon 1.3, with our own scripts for the force constants", "known_error": "In our test on six metals, against the lattice's part in published calculations that have the electrons' scattering, three came within 15% and three were about 2 to 4 times too high, and four carbides and nitrides that we checked for their high values were 4 to 9 times too high."}, "notes": ["The crystal is taken as perfectly ordered, and any mixing of its elements on one kind of site, as in a solid solution, would usually lower the conductivity, and greatly if their masses differ widely.", "The conductivity is a mean over directions, for the perfect lattice as it is at 0 K, whether or not that survives to this temperature.", "The force constants were fitted to the forces in 244 randomly displaced supercells, without the long-range forces of Born charges, which need a gap.", "Across weak bonds the value is the least sure: in three layered crystals, other random supercells moved it by 11 to 24%, and the ratio of the best direction to the worst by up to 37%.", "The forces are those of the ferromagnetic state that was calculated, at 0 K. Heat that the spins carry is left out, and so is their scattering of phonons. That scattering would lower the lattice's part, above all where the spins are disordered.", "The strongest bonds set the cubic forces' share, which says little of a loosely held atom.", "The carriers' medians are weighted by the heat that each mode carries, and that of the free path needn't be the product of the other two. These medians follow whichever modes still carry the heat, so more scattering can raise them.", "The carriers' speed along a direction is only its part that way, and the figures that name no direction are of the mean.", "Branches are counted from the lowest at each wavevector.", "The phonons' mesh has 2,090 wavevectors, and a listed mode's share of the heat is that of all its equivalent wavevectors together. The modes nearest Γ also stand for the longer waves that the mesh misses, so their shares, and those of the lowest frequencies, depend on the mesh.", "Tunnelling between branches is in the conductivity, and is left out of the shares of the heat and of the medians.", "An element's sites are numbered in the order in which the structure lists them.", "The heat capacity and the diffusivity too are the vibrations' alone.", "The supercells' electrons are smeared by 0.2 eV, which weakens any anomaly that comes from the Fermi surface.", "Wavevectors q are in the reciprocal axes of the conventional cell.", "The remaining notes are on the crystal's structure and ground state.", "Without a U, r²SCAN+rVV10 can turn an insulating sulfide or selenide with moments into a metal, as r²SCAN did GaV₄S₈ in our tests, though most such metals had no gap in HSE06 either.", "r²SCAN+rVV10 can give a metal moments that are too large, or that the real one lacks, and can choose the wrong order."], "caution": "The crystal's structure or ground state is in some doubt; see the notes after the results.", "values": {"conductivity_W_per_m_K": 4.5, "conductivity_by_axis_W_per_m_K": {"a": 0.88, "b": 5.7, "c": 7.1}, "principal_conductivities_W_per_m_K": [0.69, 5.7, 7.1], "isotopically_pure_conductivity_W_per_m_K": 4.5, "conductivity_in_100_nm_grains_W_per_m_K": 3.5, "conductivity_by_axis_within_one_100_nm_grain_W_per_m_K": {"a": 0.58, "b": 4.6, "c": 5.3}, "frequency_below_which_heat_is_carried_in_100_nm_grains_cm-1": {"50%": 64, "90%": 136}, "percent_of_heat_by_the_lowest_three_branches_in_100_nm_grains": 75, "lattice_thermal_diffusivity_mm2_per_s": 2.4, "isochoric_heat_capacity_MJ_per_m3_K": 1.91, "heat_carriers": {"median_free_path_nm": 18, "median_speed_km_per_s": 2.5, "median_lifetime_ps": 6.5, "percent_of_heat_capacity_that_carries_half_the_heat": 2.8}, "heat_carriers_along_the_best_direction": {"median_speed_km_per_s": 2.4, "median_lifetime_ps": 7.3, "percent_of_heat_capacity_that_carries_half_the_heat": 1.5}, "heat_carriers_along_the_worst_direction": {"median_speed_km_per_s": 1.3, "median_lifetime_ps": 28, "percent_of_heat_capacity_that_carries_half_the_heat": 0.11}, "frequency_below_which_heat_is_carried_cm-1": {"50%": 55, "90%": 123}, "percent_of_heat_by_frequency_cm-1": {"0 to 25": 13, "25 to 50": 30, "50 to 75": 24, "75 to 100": 17, "100 to 125": 7, "125 to 150": 3, "150 to 175": 1, "175 to 200": 0, "200 to 225": 1, "over 225": 4}, "percent_of_heat_by_branch": {"1": 24, "2": 26, "3": 30, "4": 7, "5": 4, "6": 2, "7 to 18": 7}, "modes_that_carry_the_most_heat": [{"branch": 3, "at": "q = (0, 0, 1/11)", "equivalent_wavevectors": 2, "frequency_cm-1": 26, "speed_km_per_s": 5.2, "lifetime_ps": 51, "percent_of_heat": 1.8}, {"branch": 3, "at": "q = (1/5, 0, −1/11)", "equivalent_wavevectors": 2, "frequency_cm-1": 28, "speed_km_per_s": 5.0, "lifetime_ps": 45, "percent_of_heat": 1.5}, {"branch": 3, "at": "q = (1/5, 1/19, 0)", "equivalent_wavevectors": 4, "frequency_cm-1": 26, "speed_km_per_s": 4.3, "lifetime_ps": 27, "percent_of_heat": 1.2}, {"branch": 3, "at": "q = (1/5, 0, 1/11)", "equivalent_wavevectors": 2, "frequency_cm-1": 27, "speed_km_per_s": 4.7, "lifetime_ps": 43, "percent_of_heat": 1.1}, {"branch": 3, "at": "q = (0, 1/19, 0)", "equivalent_wavevectors": 2, "frequency_cm-1": 24, "speed_km_per_s": 4.7, "lifetime_ps": 32, "percent_of_heat": 1.0}, {"branch": 2, "at": "q = (1/5, 1/19, 0)", "equivalent_wavevectors": 4, "frequency_cm-1": 18, "speed_km_per_s": 3.1, "lifetime_ps": 39, "percent_of_heat": 0.9}, {"branch": 3, "at": "q = (0, 1/19, 1/11)", "equivalent_wavevectors": 4, "frequency_cm-1": 36, "speed_km_per_s": 4.9, "lifetime_ps": 16, "percent_of_heat": 0.9}, {"branch": 3, "at": "q = (1/5, 1/19, −1/11)", "equivalent_wavevectors": 4, "frequency_cm-1": 36, "speed_km_per_s": 4.8, "lifetime_ps": 16, "percent_of_heat": 0.8}], "heat_capacity_weighted_anharmonic_linewidth_percent_of_frequency": 3.9, "cubic_forces_at_classical_thermal_displacements_percent_of_harmonic": 24, "four_phonon_percent_of_heat_carrying_phonons_scattering": 8, "tunnelling_percent_of_conductivity": 4}, "structure": {"cell": {"a": 12.133, "b": 3.484, "c": 6.123, "beta": 99.46}, "sites": [["Mn", "2a", 0, 0, 0], ["P", "2d", 0, 0.5, 0.5], ["Se", "4i", 0.1182, 0, 0.363], ["Se", "4i", 0.3838, 0, 0.1306]], "relaxed_in": "r²SCAN+rVV10", "starting_structure": "a calculated one from the Alexandria database"}, "ground_state": {"method": "r²SCAN+rVV10", "program": "dft", "energy_above_hull_meV_per_atom": 74, "magnetic_order": "ferromagnetic", "kind_of_order_is_decided_in_this_method": false}, "notes_on_the_results": {"notes": ["The direction of the lowest principal value lies 1° from the normal to b and c.", "In r²SCAN+rVV10 the crystal has no gap, or one of under 0.1 eV. Heat that electrons carry, which is most of a good metal's, is left out, and so is their scattering of phonons. In our test, InAs, InSb and black phosphorus, whose calculated gaps are under 0.1 eV, came within 13% of their measured conductivities. Cu, TiC and θ-TaN came within 15% of the lattice's part in published calculations that have that scattering, but W was 4 times as high. Al was about 2 to 3.5 times as high as published even without it. TiN, HfN, TaC and NbC, which were checked for their high values, were 4 to 9 times as high as published lattice parts.", "The conductivity would be 10% higher without four-phonon scattering, and 5% lower in the relaxation-time approximation.", "Our own correction for the longest sound waves, which phono3py's mesh samples poorly, gives 6% of the conductivity.", "The grains' walls are taken to scatter every phonon. The conductivity in grains includes 0.19 W/(m K) of tunnelling, which was calculated again with the walls' scattering added to the modes' widths. The values by axis within one grain include tunnelling.", "Tunnelling isn't calculated again for the mean values without four-phonon scattering and with one isotope of each element, but is held at 0.19 W/(m K).", "By the fitted force constants, the lowest optical mode at Γ is 108 cm⁻¹, with 80% of its kinetic energy on Se (44% on Se1 and 37% on Se2) and 13% on Mn; and the lowest mode of the waves that double the cell, at the zone-boundary point q = (1, 0, 0), is 20 cm⁻¹, moving the atoms mostly along b, with 78% of its kinetic energy on Se (40% on Se2 and 38% on Se1) and 14% on Mn. Under 40 cm⁻¹ the fit can be off by tens of cm⁻¹, and can hide a weak instability. A mode can be low because its atoms are heavy, so these shares needn't show which atom is held most loosely.", "A separate calculation of its harmonic spectrum, by frozen waves, found no imaginary mode at its own wavevectors.", "The remaining notes are on the crystal's structure and ground state.", "The magnetic order is undecided, since the lowest states are too close to rank with confidence."]}, "run_times": {"this_property": ["Drawing of randomly displaced supercells: 2 s on 4 vCPUs (AMD EPYC).", "r²SCAN+rVV10 single point, 248 runs (spin-polarised): from 12 s (18 atoms, 48 k-points) to 92 s (30 atoms, 72 k-points) on 16 vCPUs, summing to 2.1 h.", "phono3py and FourPhonon, phonon Boltzmann transport with three-phonon scattering and randomly sampled four-phonon processes, after a fit of force constants to given forces (6 atoms, 2,090 three-phonon q-points): 4.8 min on 16 vCPUs (AMD EPYC).", "Together these used 36 vCPU-hours."]}}